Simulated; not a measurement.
{"material": "amorphous Ti₃₃Pb₂₈Nb₂₀Si₁₉ oxide", "family": "optical oxide films and glasses", "design": {"base": "Ti", "second": "Pb", "second_percent": 28, "third": "Si", "third_percent": 19, "fourth": "Nb", "fourth_percent": 20}, "nominal_atomic_percent": {"Nb": 7.09, "O": 64.54, "Pb": 9.93, "Si": 6.74, "Ti": 11.7}, "method": "One cell of this glass, which learned potentials quenched from the melt and DFT then relaxed. One cell's values scatter about the glass's. Springs kept the hot anions from pairing. So fast a quench leaves more disorder than a real glass has, and the composition may really crystallise or unmix. VASP then calculated the cells in r²SCAN+rVV10 at one k-point, without spin. A cell counts as relaxed if no force is over 0.15 eV/Å. A learned potential proposes how the ions follow a strain or a field, and directions in which it slides are pinned. That can leave one cell's modulus a fifth too high. The moduli are Voigt's averages, an upper bound. Neighbours are counted within 1.32 times the cation's usual distance to its three nearest anions, and their means are over the cations. The mean bond length averages each kind of bond's median. The formation energy is from the elements' crystals and molecules, whose runs had their own cutoff and k-meshes, with no correction. The electrons' responses are plain r²SCAN's. The spectrum is of independent electrons on a finer mesh, with the empty bands raised by HSE06's shift. Tauc's line is fitted where α is 30,000 to 200,000 per cm, and no gap is given where it ends well below the cells' lowest transitions. The index is at 633 nm, from ε∞ in a finite field, with that spectrum's dispersion.", "check_against_measurements": {"summary": "Against measurements on dense films and bulk glasses of oxides and oxynitrides, this method's mean error, and its root-mean-square error in a change, were: density 1% low and 5% (45 cases); Young's modulus 18% low and 21% (29 cases); index 1% high and 3% (34 cases); dielectric constant κ 3% low and 37% (76 cases); Tauc gap 13% low and 23% (31 cases, and 1 with no value). Over amorphous materials of all sorts, they were 1% high and 2% for 50 bond lengths, and 1% high and 13% for 53 coordination numbers. No formation energy or thermal conductivity was compared.", "properties": {"density": {"bar": "met", "least_change_taken_as_resolved": "12%"}, "Young's modulus": {"bar": "missed, with an error in a change of 21% (23% among films), against a bar of 11% and 64% for predicting no change", "least_change_taken_as_resolved": "26%"}, "refractive index": {"bar": "missed, with an error in a change of 4.1% among films, against a bar of 3.5% and 19% for predicting no change", "least_change_taken_as_resolved": "7%"}, "dielectric constant κ": {"bar": "missed, with an error in a change of 37% (45% among films), against a bar of 15% and 90% for predicting no change", "least_change_taken_as_resolved": "57%"}, "Tauc gap": {"bar": "missed, with an error in a change of 23%, against a bar of 9% and 39% for predicting no change", "least_change_taken_as_resolved": "26%"}, "mean bond length": {"bar": "missed, with an error in a change of 2.7% among films, against a bar of 2% and 22% for predicting no change", "least_change_taken_as_resolved": "4%"}, "mean coordination number": {"bar": "missed, with an error in a change of 13% (15% among films), against a bar of 10% and 69% for predicting no change", "least_change_taken_as_resolved": "17%"}}}, "atoms_in_the_cell": {"Nb": 6, "O": 63, "Pb": 10, "Si": 7, "Ti": 12}, "density_g_per_cm3": 4.507, "youngs_modulus_gpa": 42.949, "mean_coordination": 5.029, "mean_bond_length_angstrom": 2.046, "formation_energy_ev_per_atom": -2.715, "bulk_modulus_gpa": 35.883, "shear_modulus_gpa": 16.512, "failures": [], "structure_from_the_learned_potential": {"cubic_cell_side_angstrom": 11.872, "positions_angstrom": {"Nb": [[6.49, 2.114, 8.433], [5.918, 5.112, 8.66], [10.675, 9.3, 11.549], [0.189, 3.072, 9.021], [3.727, 8.046, 8.205], [4.855, 4.116, 0.385]], "O": [[11.047, 1.521, 0.229], [0.754, 8.491, 5.044], [5.662, 0.987, 9.579], [0.276, 2.766, 7.213], [10.699, 4.133, 9.67], [7.09, 2.907, 4.116], [10.902, 0.331, 7.142], [0.889, 5.821, 11.516], [3.209, 8.316, 6.542], [7.193, 6.713, 9.022], [2.13, 0.739, 7.343], [5.589, 8.486, 7.924], [5.636, 6.02, 1.608], [1.775, 8.538, 11.233], [0.696, 10.958, 5.554], [5.874, 5.332, 10.85], [11.242, 1.602, 2.921], [6.608, 7.949, 11.754], [3.501, 5.674, 0.083], [7.115, 0.937, 2.431], [7.753, 4.802, 2.341], [1.939, 7.293, 8.98], [1.081, 1.69, 10.229], [5.261, 10.238, 11.055], [10.15, 11.115, 9.998], [7.265, 3.712, 9.227], [3.099, 9.64, 9.18], [11.247, 8.561, 9.925], [11.141, 8.033, 0.804], [1.205, 1.671, 4.796], [4.276, 3.544, 5.285], [1.73, 4.121, 9.341], [2.844, 10.949, 0.232], [9.953, 8.672, 3.215], [6.32, 1.985, 6.539], [4.152, 7.672, 10.438], [4.289, 6.059, 8.276], [1.458, 9.443, 2.493], [9.178, 2.603, 1.687], [6.505, 3.04, 0.631], [9.478, 11.871, 1.779], [6.481, 4.908, 6.876], [11.745, 10.849, 0.356], [3.858, 2.925, 11.341], [8.538, 10.914, 7.301], [4.075, 8.477, 0.952], [7.966, 9.741, 5.006], [4.321, 3.713, 2.102], [7.494, 10.18, 2.286], [8.253, 1.371, 8.577], [5.914, 5.361, 4.176], [10.68, 1.531, 9.411], [1.634, 0.439, 2.443], [8.176, 8.306, 7.187], [8.848, 9.248, 11.799], [0.92, 10.969, 9.804], [1.571, 3.129, 2.64], [10.33, 9.37, 6.081], [0.587, 9.313, 7.589], [7.374, 7.325, 3.15], [7.388, 11.537, 0.081], [4.861, 3.478, 8.471], [7.484, 9.347, 9.5]], "Pb": [[1.514, 3.598, 0.11], [9.119, 2.791, 10.567], [0.012, 7.585, 2.94], [2.857, 0.322, 9.348], [2.559, 9.79, 4.631], [7.949, 6.264, 11.209], [5.195, 0.632, 11.84], [7.582, 0.86, 4.969], [2.908, 4.278, 7.413], [3.043, 4.577, 3.618]], "Si": [[7.108, 8.228, 8.386], [10.289, 1.407, 1.644], [7.877, 11.602, 1.64], [0.054, 9.532, 6.075], [0.98, 1.74, 3.21], [8.773, 9.596, 6.404], [6.679, 5.912, 2.86]], "Ti": [[11.609, 0.321, 10.62], [0.685, 0.911, 6.392], [7.489, 2.966, 2.213], [3.564, 9.407, 11.269], [5.985, 3.916, 5.331], [4.905, 7.105, 0.196], [1.447, 10.829, 1.404], [9.651, 0.102, 8.394], [7.078, 9.687, 11.206], [1.04, 9.099, 9.301], [8.264, 8.905, 3.373], [2.153, 6.73, 10.825]]}}, "structure_relaxed_by_dft": {"cubic_cell_side_angstrom": 11.755, "positions_angstrom": {"Nb": [[6.393, 2.036, 8.317], [5.886, 5.067, 8.625], [10.598, 9.373, 11.364], [0.142, 3.254, 9.143], [3.686, 7.861, 8.022], [4.726, 3.957, 0.251]], "O": [[11.167, 1.662, 0.365], [0.764, 8.569, 4.898], [5.649, 0.85, 9.459], [0.275, 2.88, 7.352], [10.425, 4.215, 9.701], [7.07, 2.848, 4.103], [10.871, 0.426, 7.178], [0.687, 5.741, 11.719], [3.156, 8.189, 6.355], [7.174, 6.649, 8.854], [2.327, 1.164, 7.349], [5.549, 8.365, 7.653], [5.434, 5.763, 1.469], [1.793, 8.273, 10.999], [0.913, 10.968, 5.715], [5.72, 5.185, 10.62], [11.081, 1.432, 3.068], [6.569, 7.79, 11.639], [3.366, 5.525, 11.558], [7.154, 0.841, 2.442], [7.659, 4.777, 2.328], [1.894, 7.184, 8.756], [1.177, 1.794, 10.132], [5.196, 10.081, 10.97], [10.061, 11.064, 10.033], [7.229, 3.649, 9.086], [3.031, 9.501, 8.988], [11.162, 8.413, 9.894], [11.157, 8.352, 0.948], [1.161, 1.798, 4.908], [4.114, 3.412, 5.269], [1.533, 4.522, 9.49], [2.857, 10.819, 0.224], [9.663, 8.194, 3.287], [6.263, 1.842, 6.423], [4.279, 7.635, 10.16], [4.282, 5.926, 8.085], [1.544, 9.513, 2.495], [9.147, 2.575, 1.725], [6.322, 2.952, 0.784], [9.484, 11.707, 1.6], [6.423, 4.72, 6.735], [0.003, 10.902, 0.35], [3.913, 2.694, 11.031], [8.483, 10.911, 7.218], [3.986, 8.2, 0.859], [7.815, 9.744, 4.924], [3.752, 3.638, 1.827], [7.54, 9.952, 2.12], [8.223, 1.395, 8.549], [5.625, 5.12, 4.005], [10.598, 1.618, 9.454], [1.738, 0.704, 2.465], [8.212, 8.284, 7.07], [8.798, 8.897, 11.501], [0.914, 10.895, 9.663], [1.217, 3.342, 2.841], [10.252, 9.562, 5.823], [0.441, 9.143, 7.505], [6.922, 7.257, 3.136], [7.378, 11.378, 0.013], [4.854, 3.339, 8.402], [7.339, 9.275, 9.338]], "Pb": [[1.461, 3.46, 0.516], [8.881, 2.802, 10.55], [0.046, 7.499, 2.898], [2.957, 0.288, 9.29], [2.69, 9.739, 4.598], [8.332, 6.579, 11.029], [5.121, 0.547, 0.044], [7.757, 0.809, 4.988], [2.867, 3.731, 7.278], [3.079, 4.703, 3.625]], "Si": [[7.046, 8.16, 8.194], [10.264, 1.387, 1.673], [7.878, 11.428, 1.573], [0.094, 9.555, 5.992], [0.901, 1.832, 3.323], [8.713, 9.614, 6.282], [6.441, 5.773, 2.753]], "Ti": [[11.65, 0.433, 10.549], [0.762, 1.018, 6.493], [7.454, 2.923, 2.265], [3.416, 9.152, 11.151], [5.878, 3.758, 5.301], [4.88, 6.914, 11.73], [1.514, 10.905, 1.451], [9.587, 0.161, 8.41], [6.934, 9.577, 11.063], [1.086, 8.915, 9.158], [8.034, 8.69, 3.372], [1.882, 6.22, 10.6]]}}, "run_times": ["melt and quench on the learned potential PET-MAD-S 1.6 (with VASP's single points, to correct its pressure), 6 runs (98 to 102 atoms): 4,788 to 9,299 s each on 4 vCPUs (AMD EPYC).", "r²SCAN+rVV10 relaxation in VASP, 6 runs (98 to 102 atoms): 460 to 4,629 s each on 16 vCPUs (AMD EPYC, Intel Xeon).", "r²SCAN response to a field in VASP, 4 runs (98 to 102 atoms): 2,297 to 3,839 s each on 16 vCPUs (AMD EPYC).", "r²SCAN response to a field in VASP (again, by damped steps, as the Born charges had missed their sum rule), 4 runs (98 to 102 atoms): 2,121 to 5,799 s each on 16 vCPUs (AMD EPYC, Intel Xeon).", "r²SCAN+rVV10 force constants in VASP, 4 runs (98 to 102 atoms): 626 to 1,550 s each on 16 vCPUs (AMD EPYC, Intel Xeon).", "r²SCAN+rVV10 elastic constants in VASP, 6 runs (98 to 102 atoms): 904 to 3,006 s each on 16 vCPUs (AMD EPYC, Intel Xeon).", "HSE06 levels in VASP, 4 runs (98 to 102 atoms): 285 to 459 s each on 16 vCPUs (AMD EPYC, Intel Xeon).", "r²SCAN optical spectrum in VASP, 4 runs (98 to 102 atoms): 677 to 1,287 s each on 16 vCPUs (AMD EPYC, Intel Xeon)."]}